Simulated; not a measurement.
{"title": "On YF₃(010) with one added YF₃ unit, one Y atom takes 2 hfac in exchange for the surface's halide", "sort": "ligand exchange", "process": "A model of a step in thermal atomic layer etching. Materials and reagents are varied systematically, so this pair needn't be a known or workable etch.", "surface": "YF₃(010) with one added YF₃ unit. The reacting atom is the added Y. It starts with 6 F as neighbours, of which 1 F is terminal.", "notation": "Each energy is that of its equation's right side less the left, so it's negative where energy is released. What isn't in square brackets is a gas. hfac is hexafluoroacetylacetonate.", "series": [{"series": "On fluorides and fluorinated surfaces, a metal atom takes 2 hfac in exchange for the surface's halide", "what_changes": "the surface", "here": "YF₃(010) with one added YF₃ unit"}, {"series": "On YF₃(010) with one added YF₃ unit, one Y atom takes 2 of an anionic ligand in exchange for the surface's halide", "what_changes": "the ligand", "here": "hfac"}, {"series": "On YF₃(010) with one added YF₃ unit, one Y atom takes one hfac after another", "what_changes": "their number", "here": 2}], "method": {"slab": "The slab was cut from the crystal, at r²SCAN+rVV10's lattice, as a stoichiometric and nonpolar one whose ending the learned potential PET-MAD chose. Both its sides were relaxed in r²SCAN+rVV10 before its lowest atoms were held. One formula unit was then put on top, in the lowest place that the potential found, as a model of a rough surface. For this record DFT relaxed all but the 36 held atoms of the slab's 148 (Y₃₇F₁₁₁), in a periodic cell of 13.02 by 13.46 Å at 71° (1.66 nm²) that is 32.5 Å high.", "dft": "Plane-wave PAW DFT in our DFT code, with a cutoff of 570 eV (around which the plane waves fade out), the Γ point alone, Gaussian smearing of 0.02 eV and a dipole correction. Each gas is one molecule in a box, at the same cutoff. Structures were converged on r²SCAN+rVV10's own forces, to 0.03 eV/Å unless a doubt says otherwise, by our optimiser, in which a learned potential only chooses the next point. Each energy is then a single point with a search for lower electronic states, magnetic ones included. The values in HSE06-D3(BJ), rev-vdW-DF2, RPBE and ωB97M-V are such single points on r²SCAN+rVV10's structures, and not those methods' own minima or saddles. RPBE has no dispersion term, so can put a state that dispersion binds, as it does a large adsorbed molecule, far too high.", "search": "Each changed surface was searched with the potential PET-MAD-S 1.6, learned from r²SCAN without spin, with D3(BJ) added, in 144 to 624 relaxations from random starts, short hot dynamics, ligands placed anew and hops of anions. Only forms in which every ligand is whole and bonded to the reacting atom, and no other metal atom has moved by over 1.6 Å, were counted. Those counts include a deeper search, from new starts and with more moves of anions, for the surface with 2 hfac on its Y atom and 2 F fewer and the surface without its Y atom and 3 F. The vacancy was also searched without the limit on moves, which gained 0.1 eV at most. Molecules' shapes and spins were searched with the learned potential OrbMol-v2. DFT relaxed the lowest one or few of each, and its own lowest is given. A lower form may exist.", "crystal": "The bulk crystal is YF₃ in the space group Pnma, relaxed in r²SCAN+rVV10, with a 4×3×5 mesh of k-points."}, "known_errors": ["This sort missed our check against the temperatures at which chlorosilanes and TiCl₄ begin to etch fluoride powders, which tests only an order. Over 17 cases, the energy of an atom's whole removal from one flat face in r²SCAN+rVV10 put 28 of 38 like pairs (74%) in the measured order, where the mark was 75% and chance gives 50%. Those cases rest on seven slabs, and no other ligand or sort of surface was tested.", "A search with twice the effort and another seed led DFT to a form of one of the changed surfaces over 0.1 eV lower in 11 of 46 repeated cases (by up to 1.33 eV). Those repeats were made without any deeper search. On halides, slabs with 1.5 to 2.1 times the atoms changed 12 cases' energies by 0.076 eV on average (2.1% of their mean size), and by at most 0.22. VASP, on the same structures and where it found the same total moments, changed 26 cases' energies by 0.035 eV on average (1.3% of their mean size), and by at most 0.18. A finer k-mesh changed 24 cases' energies by 0.007 eV on average (0.2% of their mean size), and by at most 0.08.", "With two or more ligands on the atom, one search alone can miss a far lower form. ", "Molecules and crystals passed our check of the changes between like cases, against measured or tabulated enthalpies, which include the vibrations that these energies lack. r²SCAN+rVV10's mean errors, with their shares of the enthalpies' mean size, were 0.17 eV (5%) for 19 sublimations of halides, 0.10 eV (9%) for 13 gaseous dimers and adducts, 0.31 eV (33%) for 9 gas reactions that each exchange two to four F for Cl (half of it from InF₃ alone) and 0.33 eV (35%) for 4 reactions that form gaseous acetylacetonates. In the first two groups its values mostly lie above the enthalpies. On r²SCAN+rVV10's structures the four shares were 4, 8, 50 and 52% in HSE06-D3(BJ); 11, 10, 39 and 46% in rev-vdW-DF2; 43, 42, 41 and 53% in RPBE; 4, 5, 35 and 24% in ωB97M-V.", "Energies are electronic ones, extrapolated to no smearing, with no zero-point, thermal or entropy terms and no spin–orbit coupling. They hold for this slab and coverage, and the slab's size wasn't varied for this case.", "These are differences between minima. No barrier was calculated, nor any decomposition of the ligands, and each gas is the one written molecule, though some would condense or form larger ones."], "values": [{"quantity": "energy to take up the last ligand from its acid", "definition": "[the surface with 1 hfac on its Y atom and 1 F fewer] + Hhfac → [the surface with 2 hfac on its Y atom and 2 F fewer] + HF", "eV": {"r²SCAN+rVV10": -0.24, "HSE06-D3(BJ)": -0.06, "rev-vdW-DF2": 0.02, "RPBE": 1.3, "ωB97M-V": -0.33}, "agreement": "The 4 methods with dispersion lie on both sides of zero, and span 0.35 eV, or 146% of r²SCAN+rVV10's value. RPBE, without dispersion, has the opposite sign to r²SCAN+rVV10."}, {"quantity": "energy for the atom to leave with its ligands", "definition": "[the surface with 2 hfac on its Y atom and 2 F fewer] → [the surface without its Y atom and 3 F] + YF(hfac)₂", "eV": {"r²SCAN+rVV10": 2.91, "HSE06-D3(BJ)": 2.53, "rev-vdW-DF2": 2.17, "RPBE": -0.26, "ωB97M-V": 2.9}, "agreement": "The 4 methods with dispersion agree on the sign, and span 0.74 eV, or 25% of r²SCAN+rVV10's value. RPBE, without dispersion, has the opposite sign to r²SCAN+rVV10."}, {"quantity": "energy for the atom to leave as its plain halide", "definition": "[the starting surface] → [the surface without its Y atom and 3 F] + YF₃", "eV": {"r²SCAN+rVV10": 3.49, "HSE06-D3(BJ)": 3.33, "rev-vdW-DF2": 3.0, "RPBE": 1.92, "ωB97M-V": 3.41}, "agreement": "The 4 methods with dispersion agree on the sign, and span 0.49 eV, or 14% of r²SCAN+rVV10's value. RPBE, without dispersion, has the same sign as r²SCAN+rVV10."}, {"quantity": "energy of the whole removal from this site", "definition": "[the starting surface] + 2 Hhfac → [the surface without its Y atom and 3 F] + YF(hfac)₂ + 2 HF", "eV": {"r²SCAN+rVV10": 2.1, "HSE06-D3(BJ)": 1.91, "rev-vdW-DF2": 1.79, "RPBE": 1.01, "ωB97M-V": 1.94}, "agreement": "The 4 methods with dispersion agree on the sign, and span 0.31 eV, or 15% of r²SCAN+rVV10's value. RPBE, without dispersion, has the same sign as r²SCAN+rVV10."}, {"quantity": "energy of the whole removal from the bulk crystal", "definition": "[one Y atom's share of the bulk crystal] + 2 Hhfac → YF(hfac)₂ + 2 HF", "eV": {"r²SCAN+rVV10": 3.42, "HSE06-D3(BJ)": 3.08, "rev-vdW-DF2": 2.91, "RPBE": 1.72, "ωB97M-V": 3.35}, "agreement": "The 4 methods with dispersion agree on the sign, and span 0.51 eV, or 15% of r²SCAN+rVV10's value. RPBE, without dispersion, has the same sign as r²SCAN+rVV10."}], "states": {"about": "All of these are r²SCAN+rVV10's, unless a key names another method. An atom's number is its place in the cell, and a bonded neighbour is any atom within about 1.3 times the sum of the covalent radii. A slab's gap and edges are those of the whole thin slab at its k-points, surface states and underside included, so they aren't the material's own. Where a molecule has no bound empty level, its LUMO is a state of its box. The dipole is the whole cell's, and is positive where its positive end is on top. Numbers differ from state to state. Positions are those of the reacting atom, its ligands and their bonded neighbours, or of the atoms around a vacancy, with the vacuum along +z.", "each": [{"state": "the starting surface", "formula": "Y₃₇F₁₁₁", "bonded_neighbours_Å": {"Y145": "F146 1.98, F148 2.11, F147 2.16, F130 2.22, F131 2.37, F105 2.49"}, "bonds_that_tie_it_to_the_surface_Å": {"Y145": [2.11, 2.16, 2.22, 2.37, 2.49]}, "bader_charges_e": {"Y145": 2.36}, "gap_eV": {"r²SCAN+rVV10": 7.2, "HSE06-D3(BJ)": 8.52}, "band_edges_from_the_vacuum_eV": {"r²SCAN+rVV10": {"highest_filled": -9.33, "lowest_empty": -2.13}, "HSE06-D3(BJ)": {"highest_filled": -10.44, "lowest_empty": -1.92}}, "dipole_e_Å": -0.48, "positions_Å": "F105 6.87 3.29 14.33; F130 4.60 3.50 15.76; F131 5.82 1.09 15.51; Y145 6.50 2.97 16.78; F146 6.09 2.66 18.69; F147 6.69 5.06 16.26; F148 8.32 2.03 16.26"}, {"state": "the surface with 1 hfac on its Y atom and 1 F fewer", "formula": "Y₃₇C₅HO₂F₁₁₆", "other_starts_relaxed_by_dft_lie_higher_by_eV": [0.36], "bonded_neighbours_Å": {"Y145": "F147 2.10, F146 2.14, F130 2.28, F131 2.38, F105 2.42, O160 2.25, O148 2.27"}, "bonds_that_tie_it_to_the_surface_Å": {"Y145": [2.1, 2.14, 2.28, 2.38, 2.42]}, "ligands'_bonds_to_metal_atoms_Å": ["hfac: O148–Y145 2.27, O160–Y145 2.25"], "rise_from_its_starting_place_Å": -0.07, "bader_charges_e": {"Y145": 2.37, "O148": -1.24, "O160": -1.24, "sum over the ligands": -0.79}, "gap_eV": {"r²SCAN+rVV10": 3.54, "HSE06-D3(BJ)": 4.38}, "dipole_e_Å": -0.1}, {"state": "the surface with 2 hfac on its Y atom and 2 F fewer", "formula": "Y₃₇C₁₀H₂O₄F₁₂₁", "other_starts_relaxed_by_dft_lie_higher_by_eV": [0.0, 0.0, 0.01], "bonded_neighbours_Å": {"Y145": "F146 2.12, F131 2.21, F130 2.29, F105 2.45, F151 2.74, O173 2.27, O161 2.28, O147 2.31"}, "bonds_that_tie_it_to_the_surface_Å": {"Y145": [2.12, 2.21, 2.29, 2.45]}, "ligands'_bonds_to_metal_atoms_Å": ["hfac: O147–Y28 2.45, O147–Y145 2.31, O159–Y10 2.27", "hfac: O161–Y145 2.28, O173–Y145 2.27"], "rise_from_its_starting_place_Å": 0.03, "bader_charges_e": {"Y145": 2.37, "O147": -1.28, "O159": -1.23, "O161": -1.24, "O173": -1.23, "sum over the ligands": -1.57}, "gap_eV": {"r²SCAN+rVV10": 3.3, "HSE06-D3(BJ)": 4.14}, "band_edges_from_the_vacuum_eV": {"r²SCAN+rVV10": {"highest_filled": -7.36, "lowest_empty": -4.06}, "HSE06-D3(BJ)": {"highest_filled": -7.84, "lowest_empty": -3.7}}, "dipole_e_Å": 0.08, "positions_Å": "Y10 6.22 -0.91 14.20; Y28 9.09 2.34 14.21; F105 6.94 3.26 14.43; F130 4.77 4.07 15.41; F131 5.38 1.56 15.83; Y145 6.38 3.27 16.81; F146 6.95 5.23 16.23; O147 8.14 1.83 16.40; C148 8.72 1.30 17.42; C149 9.45 2.34 18.28; F150 10.60 2.72 17.73; F151 8.65 3.46 18.34; F152 9.68 1.95 19.52; C153 8.72 -0.01 17.81; C154 7.91 -1.00 17.19; C155 8.00 -2.42 17.79; F156 7.24 -2.48 18.89; F157 9.25 -2.74 18.15; F158 7.56 -3.36 16.94; O159 7.07 -0.82 16.31; H160 9.30 -0.30 18.67; O161 6.28 1.94 18.66; C162 5.52 1.85 19.66; C163 5.77 0.59 20.51; F164 5.37 -0.49 19.83; F165 7.07 0.46 20.78; F166 5.11 0.62 21.68; C167 4.51 2.73 20.02; C168 4.25 3.86 19.24; C169 3.12 4.81 19.64; F170 3.60 6.04 19.85; F171 2.48 4.42 20.75; F172 2.21 4.88 18.65; O173 4.86 4.21 18.20; H174 3.92 2.54 20.91"}, {"state": "Hhfac", "formula": "C₅H₂O₂F₆", "bonded_neighbours_Å": {"H1": "O14 1.01"}, "bader_charges_e": {"H1": 0.65, "O14": -1.16}}, {"state": "HF", "formula": "HF", "bonded_neighbours_Å": {"H1": "F2 0.92"}, "bader_charges_e": {"H1": 0.72, "F2": -0.72}}, {"state": "the surface without its Y atom and 3 F", "formula": "Y₃₆F₁₀₈", "bonded_neighbours_Å": {"F130": "Y32 2.22, Y31 2.22", "F131": "Y10 2.22, Y32 2.22", "F105": "Y28 2.27, Y31 2.39, Y32 2.46", "Y28": "8 F at 2.22 to 2.46", "Y31": "8 F at 2.22 to 2.45"}, "gap_eV": {"r²SCAN+rVV10": 7.86, "HSE06-D3(BJ)": 9.2}, "dipole_e_Å": 0.0, "positions_Å": "Y28 9.03 2.39 14.11; Y31 6.16 5.57 14.11; F105 6.96 3.32 14.15; F130 4.95 4.20 15.37; F131 5.91 1.01 15.37"}, {"state": "YF(hfac)₂", "formula": "YC₁₀H₂O₄F₁₃", "bonded_neighbours_Å": {"Y1": "F2 1.98, O17 2.25, O29 2.25, O3 2.25, O15 2.25"}, "bader_charges_e": {"Y1": 2.32, "F2": -0.75, "O3": -1.24, "O15": -1.24, "O17": -1.24, "O29": -1.24}, "homo_lumo_gap_eV": {"r²SCAN+rVV10": 3.34, "HSE06-D3(BJ)": 4.16}, "positions_Å": "Y1 11.51 10.53 7.97; F2 11.53 9.77 6.15; O3 10.96 8.98 9.50; C4 9.95 8.75 10.21; C5 10.09 7.52 11.12; F6 11.13 7.68 11.94; F7 10.31 6.43 10.37; F8 8.99 7.30 11.86; C9 8.77 9.50 10.25; C10 8.60 10.62 9.44; C11 7.28 11.40 9.50; F12 7.52 12.66 9.87; F13 6.41 10.87 10.37; F14 6.70 11.42 8.30; O15 9.43 11.09 8.62; H16 7.97 9.19 10.91; O17 13.58 10.60 8.85; C18 14.40 11.52 9.10; C19 15.72 11.03 9.71; F20 16.58 12.02 9.96; F21 15.47 10.40 10.87; F22 16.31 10.15 8.89; C23 14.23 12.89 8.87; C24 13.06 13.38 8.30; C25 12.92 14.89 8.05; F26 12.73 15.12 6.75; F27 14.00 15.58 8.44; F28 11.86 15.36 8.72; O29 12.05 12.71 7.95; H30 15.02 13.57 9.12"}, {"state": "YF₃", "formula": "YF₃", "bonded_neighbours_Å": {"Y1": "F2 1.99, F4 1.99, F3 1.99"}, "bader_charges_e": {"Y1": 2.32, "F4": -0.77}}]}, "run_times": ["r²SCAN+rVV10 relaxation in our DFT code, with the learned potential PET-MAD choosing the steps, 9 runs (144 to 174 atoms): 86 to 364 s each on 16 vCPUs (AMD EPYC, Intel Xeon).", "r²SCAN+rVV10 single point in our DFT code, with a search for lower electronic states, 9 runs (144 to 174 atoms): 148 to 794 s each on 16 vCPUs (AMD EPYC, AMD EPYC 9755, Intel Xeon, Intel Xeon 6975P-C, Intel Xeon Platinum 8488C).", "search for low forms with the learned potential PET-MAD and D3(BJ), 8 runs (144 to 174 atoms): 3,026 to 6,171 s each on 16 vCPUs (AMD EPYC, Intel Xeon).", "rev-vdW-DF2 single point in our DFT code, with a search for lower electronic states, 5 runs (144 to 174 atoms): 72 to 218 s each on 16 vCPUs (AMD EPYC, Intel Xeon).", "RPBE single point in our DFT code, with a search for lower electronic states, 5 runs (144 to 174 atoms): 53 to 310 s each on 16 vCPUs (AMD EPYC, Intel Xeon).", "HSE06-D3(BJ) single point in our DFT code, with a search for lower electronic states, 5 runs (144 to 174 atoms): 21 to 27 s each on one H100.", "ωB97M-V single point in our DFT code, with a search for lower electronic states, 5 runs (144 to 174 atoms): 54 to 101 s each on one H100.", "search for a molecule's low forms with the learned potential OrbMol-v2, 4 runs (2 to 30 atoms): 13 to 215 s each on 8 vCPUs (AMD EPYC, Intel Xeon).", "r²SCAN+rVV10 relaxation of a molecule in our DFT code, with the learned potential OrbMol-v2 choosing the steps, 4 runs (2 to 30 atoms): 12 to 102 s each on 16 vCPUs (AMD EPYC).", "r²SCAN+rVV10 single point of a molecule in our DFT code, with a search for lower electronic states, 2 runs (15 to 30 atoms): 29 to 136 s each on 16 vCPUs (AMD EPYC).", "rev-vdW-DF2 single point of a molecule in our DFT code, with a search for lower electronic states, 2 runs (15 to 30 atoms): 20 to 46 s each on 16 vCPUs (AMD EPYC).", "RPBE single point of a molecule in our DFT code, with a search for lower electronic states, 2 runs (15 to 30 atoms): 13 to 66 s each on 16 vCPUs (AMD EPYC, Intel Xeon).", "HSE06-D3(BJ) single point of a molecule in our DFT code, with a search for lower electronic states, 2 runs (15 to 30 atoms): 13 to 19 s each on one H200.", "ωB97M-V single point of a molecule in our DFT code, with a search for lower electronic states, 2 runs (15 to 30 atoms): 22 to 37 s each on one H200.", "r²SCAN+rVV10 single point of a molecule in our DFT code, with a search for lower electronic states, 2 runs (2 to 4 atoms): 32 to 41 s each on 8 vCPUs (AMD EPYC).", "rev-vdW-DF2 single point of a molecule in our DFT code, with a search for lower electronic states, 2 runs (2 to 4 atoms): 18 to 20 s each on 8 vCPUs (AMD EPYC).", "RPBE single point of a molecule in our DFT code, with a search for lower electronic states, 2 runs (2 to 4 atoms): 9 to 12 s each on 8 vCPUs (AMD EPYC).", "HSE06-D3(BJ) single point of a molecule in our DFT code, with a search for lower electronic states, 2 runs (2 to 4 atoms): 19 to 25 s each on 8 vCPUs (AMD EPYC).", "ωB97M-V single point of a molecule in our DFT code, with a search for lower electronic states, 2 runs (2 to 4 atoms): 66 to 103 s each on 8 vCPUs (AMD EPYC).", "r²SCAN+rVV10 single point of the bulk crystal in our DFT code, with a search for lower electronic states (16 atoms): 11 s on 16 vCPUs (AMD EPYC).", "rev-vdW-DF2 single point of the bulk crystal in our DFT code, with a search for lower electronic states (16 atoms): 7 s on 16 vCPUs (AMD EPYC).", "RPBE single point of the bulk crystal in our DFT code, with a search for lower electronic states (16 atoms): 6 s on 16 vCPUs (AMD EPYC).", "HSE06-D3(BJ) single point of the bulk crystal in our DFT code, with a search for lower electronic states (16 atoms): 19 s on one H100.", "ωB97M-V single point of the bulk crystal in our DFT code, with a search for lower electronic states (16 atoms): 21 s on one H100."]}